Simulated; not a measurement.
{"formula": "Sb2Te2Se", "space_group": "R-3m", "property": "the elastic constants, and the bulk, shear and Young's moduli, in a hybrid", "method": {"name": "small strains in a hybrid, starting from the crystal as relaxed in r²SCAN0", "program": "dft", "run_in": "r²SCAN0", "as_run": ["The DFT code strained the relaxed crystal in r²SCAN0. Its stresses are corrected for a coarse k-mesh by runs of r²SCAN."], "by_quantity": ["bulk modulus: r²SCAN0, Hill's mean"], "in_general": "The crystal is strained slightly along each independent direction, in the hybrid that relaxed it and its own magnetic order. Each cell's atoms are relaxed on a coarse k-mesh, and r²SCAN's change of stress on a fine one corrects for that, except in a magnetic or correlated insulator, or where a strain nearly closes r²SCAN's gap. The moduli are Hill's means at 0 K. The DFT code relaxes the crystal and each strained cell's atoms, and gives the stresses. Our own scripts combine them and fit the constants.", "caveats": ["Those differ slightly, which adds to the error of any difference between the runs, and can by itself fail a check."]}, "notes": ["The DFT code strained the relaxed crystal in r²SCAN0. Its stresses are corrected for a coarse k-mesh by runs of r²SCAN."], "caution": "Some of these results are doubtful; see the notes after them.", "values": {"bulk_modulus_in_GPa": 24, "shear_modulus_in_GPa": 13, "Young's_modulus_in_GPa": 34}, "structure": {"cell": {"a": 4.187, "c": 31.539}, "sites": [["Sb", "6c", 0, 0, 0.3901], ["Te", "6c", 0, 0, 0.2226], ["Se", "3a", 0, 0, 0]], "relaxed_in": "r²SCAN0", "starting_structure": "a measured one from the Crystallography Open Database"}, "notes_on_the_results": {"notes": ["Elastic constants in GPa (atoms relaxed under strains of about 1%, x along a and y in the plane of a and b): C₁₁ = 79.9, C₁₂ = 20.2, C₁₃ = 10.8, C₃₃ = 21.0, C₄₄ = 5.5, C₁₄ = −2.7.", "A polycrystal, by Hill's mean: bulk modulus 24.2 GPa, shear modulus 13.3 GPa, Young's modulus 33.7 GPa, Poisson's ratio 0.27. The crystal is so anisotropic that the mean is only a rough guide, since Reuss's and Voigt's bounds put the bulk modulus between 18.9 and 29.4 GPa and the shear modulus between 9.1 and 17.4 GPa.", "Held at r²SCAN0's lattice and not its own, and with its atoms relaxed, r²SCAN gives a bulk modulus of 23.8 GPa and a shear modulus of 14.8 GPa."]}, "run_times": {"this_calculation": ["r²SCAN relaxation in a fixed cell for the elastic constants, 5 runs (5 atoms, 16×16×16 k-mesh): from 42 s to 2.3 min (both of those: 4 steps) on 16 vCPUs (AMD EPYC), summing to 9.3 min.", "r²SCAN0 relaxation in a fixed cell for the elastic constants, 4 runs (5 atoms, 64 k-points): from 21 s (4 steps) to 35 s (5 steps) on 16 vCPUs (AMD EPYC), summing to 1.7 min.", "r²SCAN single point for the elastic constants, 4 runs (5 atoms, 64 k-points): 4 to 7 s each on 4 vCPUs (AMD EPYC), summing to 19 s.", "r²SCAN single point for the elastic constants, 4 runs (5 atoms, 16×16×16 k-mesh): 28 to 53 s each on 16 vCPUs, summing to 2.5 min.", "Together these used 3.6 vCPU-hours."]}}